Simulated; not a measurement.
{"material": "amorphous Ag₂₄Sb₁₃Si₁₀Se₅₃", "nominal_atomic_percent": {"Ag": 24.0, "Sb": 13.0, "Se": 53.0, "Si": 10.0}, "how_its_cells_were_made": "The learned potential PET-MAD-S 1.6 cooled 6 melts of about 100 atoms (starting temperature 1400 to 1800 K) at 15 to 20 K/ps, under 1 GPa and with its pressure corrected to DFT's, to 45% of their starting temperature, and then to 300 K in a few ps. VASP, in r²SCAN+rVV10 without spin, then relaxed each glass's atoms and volume at 0 K. The melts were cooled under a load, which was chosen to bring six trial glasses near their measured densities. So fast a quench leaves more disorder than a real glass has, and the composition may really crystallise or unmix.", "cells": 6, "density": {"method": "The volume that VASP's r²SCAN+rVV10 gave after the learned potential's quench.", "known_error": "It was about 4% under the measured density in 32 chalcogenide glasses and films.", "g_per_cm3": 5.58}, "thermal_conductivity": {"method": "Calculated by the harmonic theory of Allen and Feldman, in r²SCAN+rVV10 without spin, by our plane-wave PAW DFT code. That relaxed each cell's atoms again at its volume, to 0.003 eV/Å, and found its force constants by perturbation theory, at 420 eV and Γ. They were interpolated to 4×4×4 wavevectors, with the long-ranged forces of the Born charges. Those forces are left out in cells 2 and 4, where the filled and empty levels at that k-point, which may be a defect's, lie within 0.5 eV, and the levels there are smeared by 0.05 eV. A mode's diffusivity sums its couplings to the others by the heat flux, and we gave that sum's delta function a Gaussian's standard deviation of 0.36 to 0.38 meV, which is four spacings of the lower half of the modes. The modes have Bose–Einstein statistics, and the structure is frozen at every temperature. Anharmonicity, the long free paths of sound waves, any electrons' heat and a film's interfaces are left out.", "known_error": "It usually reads low, and it failed its check on changes. For about 35 chalcogenide glasses and films at room temperature, it gave a median of about 0.75 of the measured value, and 0.6 to 1.15 for eight in ten. Most bulk selenides read about 0.7, as did Ge₂Sb₂Te₅, the best-measured film, while one laboratory's films and two Te-rich glasses mostly read high. It followed the changes among bulk Ge–Ga–Se glasses, but among like tellurides it did worse than assuming none. Other temperatures are unchecked, and many such glasses soften or crystallise below 600 K.", "numerical_tests": "In tests on about ten chalcogenide cells, another k-point moved the value at 300 K by up to 4%, and the recommended 500 eV by about 1% at most. Leaving out the Born charges' forces lowered it by 2 to 6%. VASP's force constants, with our own sum, gave 7% more in one cell. Twice the atoms moved GeSe₂'s by −1 ± 3%.", "at_300_k_w_per_m_k": 0.184, "its_standard_error_over_the_cells": 0.002, "by_cell_at_300_k_w_per_m_k": {"1": 0.193, "2": 0.187, "3": 0.182, "4": 0.18, "5": 0.177, "6": 0.187}, "thermal_diffusivity_at_300_k_mm2_per_s": 0.121, "by_temperature_w_per_m_k": {"100 K": 0.165, "150 K": 0.176, "200 K": 0.181, "250 K": 0.183, "300 K": 0.184, "400 K": 0.186, "500 K": 0.186, "600 K": 0.187}}, "minimum_thermal_conductivity": {"method": "Cahill and Pohl's formula, for comparison, with the speeds of sound from Voigt's averages of VASP's r²SCAN+rVV10 elastic constants. For those a learned potential proposed how the ions follow a strain.", "known_error": "It reads high. For about 35 chalcogenides, the value at 300 K was a median 1.3 times the measured one, and 1.1 to 2.1 for eight in ten. Such cells' Young's moduli average about 14% under the measured ones, so the speeds are probably a little low.", "longitudinal_and_transverse_speeds_km_per_s": [2.71, 1.33], "at_300_k_w_per_m_k": 0.34, "at_high_temperature_w_per_m_k": 0.34}, "thermodynamics": {"method": "Our harmonic sums over the same r²SCAN+rVV10 modes of our DFT code, at constant volume.", "known_error": "They weren't checked against measurements. They leave out anharmonicity, expansion, the glass transition and the configurational entropy.", "heat_capacity_j_per_g_k": {"100 K": 0.21, "150 K": 0.242, "200 K": 0.259, "250 K": 0.268, "300 K": 0.274, "400 K": 0.28, "500 K": 0.283, "600 K": 0.285}, "vibrational_entropy_at_300_k_j_per_k_and_mole_of_atoms": 43.4, "zero_point_energy_mev_per_atom": 25.7}, "vibrations": {"method": "Our sums over the same harmonic r²SCAN+rVV10 modes and Allen–Feldman diffusivities of our DFT code, with the cells pooled. A participation ratio is 1 where all atoms share a mode's energy equally.", "known_error": "They weren't checked against measurements. In four cells of various glasses, VASP's wavenumbers agreed within about 5 cm⁻¹ (root mean square). So small a cell describes the lowest band poorly, and overstates a localised mode's participation ratio.", "columns": ["per cent of the modes", "their mean diffusivity in mm²/s", "per cent of the conductivity at 300 K", "their mean participation ratio at Γ", "per cent of the infrared intensity at Γ, by the Born charges of cells 1, 3, 5 and 6"], "by_wavenumber_per_cm": {"0 to 50": [19.9, 0.229, 39.7, 0.32, 2.6], "50 to 100": [25.3, 0.157, 34.4, 0.41, 9.5], "100 to 150": [19.4, 0.096, 15.7, 0.32, 16.4], "150 to 200": [16.2, 0.058, 7.8, 0.2, 19.1], "200 to 250": [9.1, 0.02, 1.5, 0.11, 6.1], "250 to 300": [0.3, 0.001, 0.0, 0.03, 0.7], "300 to 350": [0.6, 0.011, 0.0, 0.03, 5.8], "350 to 400": [3.7, 0.012, 0.3, 0.03, 15.7], "400 to 450": [4.6, 0.017, 0.5, 0.03, 17.1], "450 to 500": [1.1, 0.01, 0.1, 0.02, 7.0]}}, "dielectric_response": {"method": "Perturbation theory in r²SCAN+rVV10 by our DFT code, on one shifted k-point, with the ions' part from the harmonic modes at Γ. One soft mode can dominate that part in a cell, so these are medians over cells 1, 3, 5 and 6.", "known_error": "These weren't checked against measurements, and defect levels in a quenched cell's gap can inflate them. In 99 chalcogenide cells the electronic constant was a median 6% above that of a method in VASP, and the static one 9%. In cells 3, 5 and 6, the program warned that the k-points may be too few for this response.", "electronic_dielectric_constant": 9.72, "static_dielectric_constant": 20.5, "mean_born_charges_e": {"Ag": 1.14, "Sb": 3.41, "Se": -1.84, "Si": 2.62}}, "run_times": ["r²SCAN+rVV10 relaxation, perturbation theory with a field and Allen–Feldman sums in our DFT code, 4 runs (98 to 102 atoms): 2,977 to 3,409 s each on 16 vCPUs (AMD EPYC).", "r²SCAN+rVV10 relaxation, perturbation theory and Allen–Feldman sums in our DFT code, 2 runs (102 atoms): 2,563 to 3,240 s each on 16 vCPUs (AMD EPYC, Intel Xeon)."]}